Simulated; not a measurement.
{"formula": "Ca3RuN3", "space_group": "Cmcm", "property": "Bader charges", "method": {"name": "r²SCAN, with Bader's analysis of the density", "program": "our DFT code", "known_error": "In our tests on over 100 crystals, our DFT code's and VASP's mean charges of an element differed by 0.01 e in the median, and by about 0.3 e at most, in perchlorates, where our DFT code's match a calculation with all the electrons."}, "notes": ["Sites are numbered by element in the order of the structure's list, and are given only where an element's atoms differ by 0.05 e or more.", "A Bader charge is not an oxidation state: in a salt it's usually smaller, and in an alloy it also counts how the atoms share the space.", "Our own script averages the atoms' charges, and gives any maximum of the density on a bond between two like atoms of a non-metal or metalloid to those atoms.", "The remaining notes are on the crystal's structure and ground state.", "r²SCAN can choose the wrong magnetic order, or give one to a crystal that really has none."], "caution": "The crystal's structure or ground state is in some doubt; see the notes after the results.", "structure": {"cell": {"a": 8.51, "b": 10.323, "c": 4.983}, "sites": [["Ca", "4c", 0, 0.1058, 0.25], ["Ca", "8g", 0.2157, 0.3831, 0.25], ["Ru", "4c", 0, 0.6907, 0.25], ["N", "4c", 0, 0.8779, 0.25], ["N", "8g", 0.2031, 0.6232, 0.25]], "relaxed_in": "r²SCAN", "starting_structure": "a calculated one from the Alexandria database"}, "values": {"mean_charges_e": {"Ca": 1.43, "Ru": 0.43, "N": -1.57}, "charges_of_unlike_sites_e": {"N1": -1.62, "N2": -1.55}, "mean_basin_volumes_Å3": {"Ca": 12.8, "Ru": 22.1, "N": 16.3}}, "ground_state": {"method": "r²SCAN", "program": "our DFT code", "energy_above_hull_meV_per_atom": 0, "magnetic_order": "antiferromagnetic"}, "notes_on_the_results": {"notes": ["The remaining notes are on the crystal's structure and ground state.", "Learned potentials relaxed some other structures of this formula and put them higher, and DFT didn't calculate them, so one may still be lower.", "Calculated moments can open a gap as narrow as this crystal's in one that is really a metal, as r²SCAN's do in TaSe₂, though a real gap may also be wider.", "The ground state leaves out spin–orbit coupling, which is strong on Ru, and can change or remove the moments, and with them the order and any gap."]}, "run_times": {"this_property": ["Our DFT code, r²SCAN single point with Bader charges (14 atoms, 432 k-points, spin-polarised): 56 s on 16 vCPUs (AMD EPYC)."]}}